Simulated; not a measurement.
{"formula": "Zr3SbSe8", "space_group": "R-3m", "property": "optical response and colour of a metal", "method": {"name": "r²SCAN+rVV10", "program": "dft", "known_error": "In our tests on 21 metals, its reflectance near 633 nm missed the measured one by 4 percentage points in the median, but by 19 to 28 in copper, TiN and AuAl₂, and in an earlier test by 38 in VN."}, "notes": ["The spectrum is that of independent particles, without local fields or spin–orbit coupling. The free electrons' damping isn't calculated, but taken as 0.1 eV. The transitions between bands are smeared by 0.1 eV, and their lifetimes, which would smooth peaks and dips, are left out.", "A reflectance is a flat surface's at normal incidence, and the colour is that of its mirror reflection in daylight. They and ε are means over polarisations. The film is free-standing and has that mean ε, and the sunlight is AM1.5G. The sphere is far smaller than the wavelength, and a value for a range is a mean over photon energy. The dip is the lowest clear local minimum from 390 to 750 nm, and its place is only rough.", "Local fields would change ε most for light polarised perpendicular to its layers.", "The lowest plasmon is taken as the first energy at which ε₁ rises through zero with an ε₂ under 2, or under 5 if that zero is sharp. The strongest peak of energy loss can lie far higher. Over 8 eV ε₁ often grazes zero, so the plasmon can be many eV wide, and another zero could have counted. Its energy hasn't been tested against measurement."], "structure": {"cell": {"a": 7.674, "c": 18.821}, "sites": [["Zr", "9d", 0.5, 0, 0.5], ["Sb", "3b", 0, 0, 0.5], ["Se", "6c", 0, 0, 0.249], ["Se", "18h", 0.1642, 0.8358, 0.0836]], "relaxed_in": "r²SCAN+rVV10", "starting_structure": "a calculated one from the Alexandria database"}, "values": {"unscreened_plasma_energy_of_free_electrons_eV": 1.8, "least_unscreened_plasma_energy_over_polarisations_eV": 0.44, "polarisation_of_plasmon_and_onset": "across c", "lowest_plasmon_eV": 18.4, "interband_onset_eV": 0.43, "reflectance_percent": {"450 nm": 35, "550 nm": 35, "633 nm": 39, "650 nm": 39}, "permittivity_at_633_nm": {"ε1": 9.9, "ε2": 11}, "dip_in_reflectance": {"wavelength_nm": 400, "reflectance_percent": 24}, "interband_ε2": {"0.5 eV": 1.0, "0.75 eV": 1.8, "1 eV": 2.3, "1.25 eV": 3.8, "1.5 eV": 6.2, "2 eV": 11, "3 eV": 4.9, "5 eV": 14}, "colour_CIELAB": {"L*": 67, "a*": 2, "b*": 3, "C*": 4}, "sunlight_absorbed_by_an_opaque_piece_percent": 67, "daylight_through_a_10_nm_film_percent": 41, "width_of_hyperbolic_range_eV": 0.16, "absorption_of_a_small_sphere_in_water_um2_per_um3": {"400 to 700 nm": 13, "700 to 1350 nm": 2.3}, "mean_interband_ε2_from_800_to_2500_nm": 3.0}, "ground_state": {"method": "r²SCAN+rVV10", "program": "dft", "energy_above_hull_meV_per_atom": 51, "magnetic_order": "none"}, "notes_on_the_results": {"notes": ["The free electrons' plasma energy is 1.80 eV (2.2 across c and 0.4 along c). The plasmon is given for light polarised across c, where the crystal conducts best. That polarisation's ε₁ first rises through zero at 0.55 eV, but with an ε₂ of 4.3 that is too damped to count as a plasmon. With such a loss a zero counts only if its width is under a fifth of its energy, and this one's width is 0.16 eV, which depends on the assumed damping. The lowest zero that is sharp, or has little loss, is the plasmon at 18.40 eV.", "Up to 8 eV, the mean ε₂ of the transitions between bands has local peaks of 11 at 2.0 eV and 14 at 4.9 eV. For light polarised across c, the ε₂ of the transitions between bands first reaches 1 at 0.43 eV. A clear window, in which it stays under 1 just above the plasmon, is looked for only where the plasmon lies under 5 eV.", "At 633 nm, by axis, ε is 9.6 + 16i across c and 11 + 3.2i along c. Depending on the polarisation, it reflects 44% across c and 29% along c, a contrast of 15 points.", "Between 0.5 and 5 eV, a small sphere of it in water absorbs with its most prominent peak at 2.88 eV, where its cross-section for each volume is 24 μm² per μm³ and ε is 1.3 + 6.6i for the polarisation that absorbs most. By 5 eV that cross-section has risen further, to 32. The sphere's plasmon needs ε₁ near −3.5 and a small ε₂.", "From 0.3 eV, the lowest energy that is looked at, to 0.46 eV the crystal is hyperbolic: ε₁ is negative for one polarisation and positive for another, and in both larger in size than ε₂. The loss matters least at 0.30 eV, where ε is −32 + 16i across c and 7.1 + 0.70i along c. Its upper end is set by the negative ε₁, and just beyond it ε is −5.4 + 5.6i across c.", "The remaining notes are on the crystal's structure and ground state.", "The crystal's relaxation began in space group C2/m with 12 atoms in the primitive cell, and ended within 0.03 Å of the higher symmetry of space group R-3m.", "The ground state's Fermi level lies about 0.3 eV below a gap of about 0.5 eV, with 1 hole between them for every 12 atoms."]}, "run_times": {"this_property": ["r²SCAN+rVV10 single point with independent-particle optics (12 atoms, 192 k-points, 96-point k-mesh for the optics, 193 bands, k·p interpolation between the k-points): 53 s on 16 vCPUs (AMD EPYC)."]}}